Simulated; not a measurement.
{"formula": "AgGaTeS", "space_group": "I2_12_12_1", "property": "quasiparticle band gap", "method": {"name": "G₀W₀ from r²SCAN with the DFT code's correction for the incomplete basis, without phonons or spin–orbit coupling, but for the values that name the coupling", "program": "The DFT code, with the basis correction from", "known_error": "In our tests on 29 compounds of Ag, G₀W₀ from r²SCAN with the basis correction and the self-energy's diagonal alone missed 16 measured band gaps by 0.2 eV on average (by 7% in the median) and by 0.4 at worst, and was too wide in 4 and too narrow in 12. It lay from 0.27 eV below to 0.70 eV above the 13 measured optical gaps, which excitons can lower, and differed from them by 9% in the median. Spin–orbit coupling was included in those tests."}, "notes": ["For the gap with spin–orbit coupling, each band edge is moved as the coupling moves it in r²SCAN.", "Coordinates of k are in the reciprocal axes of the conventional cell."], "caution": "Some of these results are doubtful; see the notes after them.", "values": {"band_gap_eV": 1.83, "gap_type": "indirect, but nearly direct", "valence_top_at": "zone-boundary point k = (0, 0, 1)", "conduction_bottom_at": "Γ", "least_direct_gap_eV": 1.85, "least_direct_gap_at": "Γ", "numerical_error_eV": 0.25, "quasiparticle_weight_at_valence_top": 0.77, "quasiparticle_weight_at_conduction_bottom": 0.79, "gap_between_the_same_states_in_r²SCAN_eV": 1.09, "gap_between_the_same_states_with_bare_exchange_eV": 7.2, "band_gap_with_spin_orbit_eV": 1.76, "gap_type_with_spin_orbit": "direct, or nearly so", "valence_top_with_spin_orbit_at": "Γ", "least_direct_gap_with_spin_orbit_eV": 1.76}, "structure": {"cell": {"a": 5.803, "b": 6.272, "c": 11.094}, "sites": [["Ag", "4c", 0, 0.25, 0.0898], ["Ga", "4c", 0, 0.25, 0.6168], ["Te", "4a", 0.2521, 0, 0.25], ["S", "4b", 0.25, 0.5513, 0]], "relaxed_in": "r²SCAN+rVV10", "starting_structure": "a calculated one from the Open Quantum Materials Database"}, "ground_state": {"method": "r²SCAN+rVV10", "program": "dft", "energy_above_hull_meV_per_atom": 34, "band_gap_eV": 1.06, "band_gap_with_spin_orbit_eV": 1.03, "magnetic_order": "none"}, "notes_on_the_results": {"notes": ["G₀W₀ starts from r²SCAN without rVV10, whose gap on this structure is 1.09 eV.", "Other k-points, in another valley or along a flat band, lie so near an edge in energy that whether the gap is direct is too close to tell. Taken at face value, the valence band is 0.02 eV lower at Γ than at the zone-boundary point k = (0, 0, 1).", "On 64 k-points, with the screening and the empty bands cut off at 100 eV, G₀W₀'s gap is an unconverged 1.64 eV between the final edge states. Extrapolating the mesh, from 32 and 64 points, changes that by +0.03 eV. The DFT code's own correction for the incomplete basis, taken from two further runs on that finer mesh, one without it and one with it and with the program's own choice of bands and screening cutoff, changes it by +0.17 eV. The numerical error is about ±0.25 eV, mostly from the basis. The basis's share of that error isn't measured for this crystal, but is taken as 40% of the correction, and at least 0.25 eV.", "The compact d levels of Ag converge very slowly with the basis in GW, so where they form a band edge, the gap rests on the DFT code's correction for that basis, and may be off by a few tenths of an eV.", "As is usual, this G₀W₀ takes only the self-energy's diagonal, and linearises the quasiparticle equation. The weights Z are from the runs without the basis correction.", "The DFT code gives the quasiparticle levels and their correction for the basis, and our own scripts extrapolate them in k-points and interpolate them onto a denser mesh of k-points."]}, "run_times": {"this_property": ["G₀W₀@r²SCAN quasiparticle energies with their ground state (8 atoms, 32 k-points, 512 bands, 100 eV screening cutoff): 52 s on 4 vCPUs (AMD EPYC).", "G₀W₀@r²SCAN quasiparticle energies with their ground state (8 atoms, 4×4×4 k-mesh, 512 bands, 100 eV screening cutoff): 32 s on 16 vCPUs (AMD EPYC).", "r²SCAN+rVV10 single point with band energies, 2 runs (8 atoms, 48 k-points): 9 s (bands at 1 k-point) and 12 s (bands at 16 k-points) on 4 vCPUs (AMD EPYC).", "G₀W₀@r²SCAN quasiparticle energies without the basis correction, with their ground state (8 atoms, 4×4×4 k-mesh, 512 bands, 100 eV screening cutoff): 3.7 min on 4 vCPUs (Intel Xeon).", "G₀W₀@r²SCAN quasiparticle energies with the basis correction, with their ground state (8 atoms, 4×4×4 k-mesh, 319 bands, 100 eV screening cutoff): 2.5 min on 4 vCPUs (Intel Xeon).", "r²SCAN single point, 2 runs (8 atoms): 11 s (48 k-points) and 23 s (200 k-points) on 4 vCPUs (AMD EPYC).", "r²SCAN single point with band energies, 3 runs (8 atoms, 48 k-points): from 9 s (bands at 15 k-points) to 18 s (bands at 76 k-points) on 4 vCPUs (AMD EPYC), summing to 36 s.", "r²SCAN+SOC single point with band energies (8 atoms, 48 k-points, with a search for the band edges over many further k-points): 15 s on 16 vCPUs (AMD EPYC).", "r²SCAN single point with band energies (8 atoms, 48 k-points, bands at 1 k-point): 9 s on 4 vCPUs (AMD EPYC).", "Together these used 48 vCPU-minutes."]}}